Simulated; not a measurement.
{"formula": "InAlSb2", "space_group": "I-42d", "property": "point defect", "of": {"defect": "interstitial H"}, "method": {"name": "DD-RSH-CAM supercell at one k-point, with the atoms held where r²SCAN+rVV10 left them after a search in PBEsol, and corrected for its size", "program": "Our DFT code for the hybrid's energies, with VASP 6.6.1 for the search and the defect's orbitals, our DFT code for the band gap and the permittivities, and pydefect 0.10.1 for the correction", "known_error": "Hydrogen's levels were 0.13 eV from measured ones on average in eight semiconductors. Those checks against measurement, and any on this hybrid's levels in the notes, took its energies from VASP, and weren't repeated with our DFT code's, which are used here."}, "notes": ["Charges from +1 to −1 were calculated, in a supercell of 48 atoms whose images lie 11.8 Å apart. There, at one mean-value k-point, away from Γ, VASP relaxed ten defect structures with PBEsol, and then, with r²SCAN+rVV10, the best at each charge that the defect held. A relaxation stops, often at its first step in the second functional, once it is predicted to gain under 4 meV more in the first or 8 meV in the second, and that gain is counted. One that runs out of steps may have up to 50 meV left. The size correction (after Kumagai and Oba) uses a static permittivity of 13.6 to 13.8 by axis.", "Only its likeliest places were calculated, so a lower one may have been missed. Only the nearest neighbours are listed, so longer bonds may be left out.", "The remaining notes are on the crystal's structure and ground state.", "Without spin–orbit coupling, a narrow gap in r²SCAN+rVV10 of a compound of Sb, Te, Hg or Tl can be too wide as well as too narrow.", "With spin–orbit coupling a gap in r²SCAN+rVV10 is usually too narrow, so it needn't be nearer the real one than the gap without."], "values": {"host_band_gap_eV": 1.42, "stable_charges": [1, -1], "transition_levels": [{"charges": "+1/-1", "above_valence_band_eV": 0.6, "below_conduction_band_eV": 0.82}]}, "structure": {"cell": {"a": 6.335, "c": 12.634}, "sites": [["In", "4a", 0, 0, 0], ["Al", "4b", 0, 0, 0.5], ["Sb", "8d", 0.271, 0.25, 0.125]], "relaxed_in": "r²SCAN+rVV10", "starting_structure": "a calculated one from the Alexandria database"}, "ground_state": {"method": "r²SCAN+rVV10", "program": "our DFT code", "energy_above_hull_meV_per_atom": 0, "magnetic_order": "none"}, "notes_on_the_results": {"notes": ["VASP then ran DD-RSH-CAM on three of the defect's structures and on the perfect cell, with the atoms held. Those are the states that were stable in r²SCAN or might become so, and the hybrid hasn't tested any other charge. The valence-band top is the perfect cell's highest level, moved by r²SCAN's step from its k-point to the true top, and the gap of 1.4 eV is DD-RSH-CAM's by our DFT code. These values leave out spin–orbit coupling, which narrows the ground state's gap by 0.20 eV. DD-RSH-CAM's share of exact exchange falls from 100% at short range to 8% at long range, which is the inverse of the crystal's electronic permittivity, and is half way between at 0.4 Å. Our DFT code then ran each of VASP's DD-RSH-CAM supercells again, with its own PAW files, starting from VASP's spins, and sought no other spin. The hybrid's energies and forces, the potentials for its size corrections and the perfect cell's levels are all our DFT code's. VASP's runs give only the shapes and heights of the defect's orbitals, which decide whether a state counts, and the atoms' shares of the spin.", "As the Fermi level rises through the gap, the defect's charge goes from +1 to −1. (+1/−1) lies 0.60 eV above the valence-band top and 0.82 eV below the conduction-band bottom. It takes more than one electron at once (negative U), and there the charge 0 lies 0.55 eV higher.", "Counting from the valence-band top, the study from r²SCAN+rVV10's energies, in HSE06's gap of 1.3 eV, has (+1/−1) at 0.51 eV. That puts (+1/−1) 0.82 eV below HSE06's conduction-band bottom.", "At a charge of +1, it has 1 Sb at 1.76 Å and 1 In at 2.00 Å. At a charge of −1, it has 1 Al at 1.63 Å, and one Al atom has moved 0.9 Å towards it."]}, "run_times": {"this_property": ["Our DFT code, r²SCAN DFPT permittivity and Born charges with their ground state (8 atoms, 5×5×5 k-mesh, further k-points of its own for the field's response): 32 s on 16 vCPUs (AMD EPYC).", "Our DFT code, RPA@r²SCAN dielectric matrix at one q-point with its ground state (8 atoms, 4 k-points, 1,058 empty bands, 150 eV screening cutoff): 20 s on 16 vCPUs (AMD EPYC).", "Our DFT code, DD-RSH-CAM single point (8 atoms, 75 k-points): 44 s on 16 vCPUs (AMD EPYC).", "Our DFT code, DD-RSH-CAM's screened stand-in single point with band energies (8 atoms, 75 k-points, bands at 2 k-points): 54 s on 16 vCPUs (AMD EPYC).", "Our DFT code, r²SCAN single point, 2 runs (8 atoms): 6 s (36 k-points) and 11 s (147 k-points) on 4 vCPUs (AMD EPYC).", "Our DFT code, r²SCAN single point with band energies, 3 runs (8 atoms): from 6 s (36 k-points, bands at 7 k-points) to 11 s (36 k-points, bands at 39 k-points) on 4 vCPUs (AMD EPYC), summing to 26 s.", "Our DFT code, HSE06 single point with band energies (8 atoms, 75 k-points, bands at 2 k-points): 57 s on 16 vCPUs (AMD EPYC).", "Our DFT code, r²SCAN DFPT Γ-point phonons, permittivity and Born charges with their ground state (8 atoms, 5×5×5 k-mesh, further k-points of its own for the field's response): 41 s on 16 vCPUs (AMD EPYC).", "pydefect, finite-size charge corrections, 14 runs: 2 to 3 s each on 4 vCPUs (AMD EPYC), summing to 33 s.", "Our DFT code, DD-RSH-CAM single point of a supercell, 4 runs (1 k-point): from 3.6 min (49 atoms) to 10 min (48 atoms) on 4 vCPUs (Intel Xeon), summing to 30 min.", "Its runs, timed or not, include those on the perfect crystal, and the semilocal search for the defect's structures."]}}